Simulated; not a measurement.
{"formula": "Fe2ScF9", "space_group": "P-3m1", "property": "magnetocrystalline anisotropy and orbital moments", "method": {"name": "r²SCAN with spin–orbit coupling, in the projected form, by second variation", "program": "dft", "known_error": "On insulators with first-row d³ or high-spin d⁵ ions in our tests, it missed the measured anisotropy by up to 0.35 meV per magnetic atom. On eight of those in the DFT code, second variation missed by up to 0.13 meV, which was half of that crystal's measured value, and gave the wrong sign for one with a tiny anisotropy. r²SCAN has no unique form for spins that can tilt. On 60 random magnets with small cells, in the DFT code but with older PAW data and coarser k-meshes, the spin–orbit part in its multicollinear form, which we trust less, differed from the projected form's by a median of 21%, and had the other sign for 6. In the projected form, second variation came within 10% of self-consistent runs for 56 of the 58 of those that had both."}, "notes": ["In the calculated order, spins are opposed in all of the Fe–Fe pairs at 3.87 Å and in none at 5.53 Å. The real crystal's pattern can be another.", "The anisotropy is for 0 K, and includes the dipolar energy. We haven't tested the orbital moments against measurements.", "An element's sites are numbered as they come in the structure.", "The remaining notes are on the crystal's structure and ground state.", "In our tests on five chlorides and bromides, the gap in r²SCAN with a U was up to 1.5 eV too narrow. We have tested no fluoride, whose gap may be several eV too narrow.", "r²SCAN+U can choose the wrong magnetic order, or give one to a crystal that really has none."], "caution": "Some of these results are doubtful; see the notes after them.", "values": {"anisotropy_constant_MJ_per_m3": -0.038, "anisotropy_energy_meV_per_magnetic_atom": -0.021, "easy_plane_at_right_angles_to": "c", "direction_is_clear_of_the_known_error": false, "orbital_moments_μB": {"spins along c": {"Fe": 0.011}, "spins along a": {"Fe": 0.011}}}, "structure": {"cell": {"a": 5.535, "c": 6.786}, "sites": [["Fe", "2d", "1/3", "2/3", 0.3394], ["Sc", "1a", 0, 0, 0], ["F", "3f", 0.5, 0, 0.5], ["F", "6i", 0.1702, 0.8298, 0.1729]], "relaxed_in": "r²SCAN+U (U = 2.5 eV on Fe)", "starting_structure": "a calculated one, made by putting other elements into a structure from the Materials Project or the Crystallography Open Database and relaxing it with the learned potential PET-OMat"}, "ground_state": {"method": "r²SCAN+U", "program": "dft", "energy_above_hull_meV_per_atom": 12, "magnetic_order": "antiferromagnetic"}, "notes_on_the_results": {"notes": ["Spin–orbit coupling is added to the collinear state by second variation. In r²SCAN the spin moments within atomic spheres are Fe ±4.02, F2 ±0.09 μB. This calculation leaves out the U, so its moments and gap differ from the ground state's. Without spin–orbit coupling, and on a rough k-mesh, the gap is about 3.3 eV.", "The spins come out lying in the plane at right angles to c. Along c they cost 0.0213 meV per magnetic atom more, so K = −0.0378 MJ/m³, to within about 0.0001 from the k-points and their smearing. K is less than semilocal functionals usually miss by in an insulator, so which direction is easier isn't settled.", "In meV per magnetic atom, the energy along a less that along c is made of +0.0018 from spin–orbit coupling in second variation and −0.0231 from the dipolar fields between the atoms (without a sample's shape). Half the change in each element's spin–orbit energy is Fe +0.0011, Sc +0.0000, F +0.0006. That splits what two elements cause together equally between them, and would add up to the first part if second order were exact.", "Orbital moments are means over a site's atoms, projected on orthogonalised (Löwdin) atomic orbitals, in second variation, and positive where parallel to the atom's spin.", "The dipolar part is summed over the spin density of the run without spin–orbit coupling. It leaves out each atom's field on itself, taking an atom to be all the points that lie nearest to it. With touching spheres as the atoms, it would be −0.0226 meV per magnetic atom, in place of −0.0231.", "In its projected form, r²SCAN sees the spin density only along the direction that is being tested, so a tilt of the spins away from that direction has no exchange field.", "The finest k-mesh has 512 points, with a smearing of 0.05 eV. The directions are compared by their free energies at that smearing. The PAW data and the cutoff, of 627 eV, are the defaults of the DFT code."]}, "run_times": {"this_property": ["r²SCAN single point (12 atoms, 4×4×4 k-mesh, spin-polarised): 20 s on 4 vCPUs (Intel Xeon).", "NumPy and SciPy, dipolar sum over the spin density: 11 s on 4 vCPUs (Intel Xeon).", "r²SCAN single point with force-theorem magnetic anisotropy, continued from the converged state (12 atoms, 4×4×4 k-mesh, 8×8×8 k-mesh for the non-self-consistent bands, spin-polarised): 2.4 min on 4 vCPUs (Intel Xeon).", "Together these used 12 vCPU-minutes."]}}